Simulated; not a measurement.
{"series": "On α-AlF₃(01-12) at its sixfold site, BL₃ hands one L to one Al atom, and leaves with one of the surface's halogen atoms", "what_changes": "the ligand L", "about": "These values are gathered from the members' own records, and the series may have further members that aren't given here. A pair of members is compared in the methods that have both. The methods disagree on it if two put it in opposite orders, each by more than any stated margin, and it's otherwise too close to tell if one is within that margin. Signs are counted likewise. A percentage is null where the mean size is within the margin. Agreement between methods doesn't show that they're right.", "quantities": [{"quantity": "the largest rise on the whole way from the reactants to the products, any desorption included, in eV", "methods_and_checks": ["A model of a step in thermal atomic layer etching. Materials and reagents are varied systematically, so this pair needn't be a known or workable etch. A star marks what is bound to the surface. Each gas is the one written molecule, though some would condense or form dimers, as those of Al and Ga do strongly. Plane-wave PAW DFT on slabs in the DFT code, with no zero-point terms. A learned potential proposed the structures, r²SCAN+rVV10 converged them, and any other method is a single point on those. This sort missed our check against the temperatures at which chlorosilanes begin to exchange Cl for F on fluoride powders, which tests only an order. Over 14 cases, the path's highest point over the free reagent in r²SCAN+rVV10 put 16 of 22 like pairs (73%) in the measured order, where the mark was 75% and chance gives 50%. No other reagent or sort of surface was tested. Si(CH₃)₄, which doesn't react, lay above SiCl₄ on 5 of the 5 fluorides that have both values, where the mark was 5 of 6. No single step's measured barrier was found. RPBE has no dispersion term, so can put a state that dispersion binds, as it does a large adsorbed molecule, far too high. The methods' agreement is therefore also counted without it. A search with twice the effort and another seed led DFT to a highest saddle or a product over 0.1 eV lower in 8 of 28 repeated cases (by up to 1.19 eV), and to another sort of outcome in 3. On bare oxides alone, it found a lower one in 4 of 7. "], "members": [{"member": "Br", "note": "F* + BBr₃ → Br* + BFBr₂. B goes to a terminal F of the same Al atom. The B–F bond forms before the path's start. A rough scan in DFT found no higher saddle on the way into that adduct. In r²SCAN+rVV10 this path's own products lie 0.2 eV above the saddle. In r²SCAN+rVV10 it is the leaving molecule's desorption (with any later settling of the surface), after the exchange, from the most strongly bound state that a separate search found, into which no path was calculated. Along the path alone it's 1.07 eV.", "r²SCAN+rVV10": 1.24, "HSE06-D3(BJ)": 1.11, "rev-vdW-DF2": 0.94, "RPBE": 0.63, "ωB97M-V": 1.24}, {"member": "CH₃", "note": "F* + B(CH₃)₃ → CH₃* + BF(CH₃)₂. B goes to a terminal F of the same Al atom. The path starts after a move of one of the surface's F, whose barrier is unknown. In r²SCAN+rVV10 this path's own products lie 0.3 eV above the saddle. No path was converged up to one of its minima, so a higher saddle may lie there. Its path's highest saddle is another motion's. In r²SCAN+rVV10 it is the leaving molecule's desorption (with any later settling of the surface), after the exchange, from the most strongly bound state that a separate search found, into which no path was calculated. Along the path alone it's 1.36 eV. Its own record lists a doubt.", "r²SCAN+rVV10": 1.51, "HSE06-D3(BJ)": 1.29, "rev-vdW-DF2": 1.21, "RPBE": 1.32, "ωB97M-V": 1.46}, {"member": "Cl", "note": "F* + BCl₃ → Cl* + BFCl₂. B goes to a terminal F of the same Al atom. The B–F bond is already made at the path's start, so its saddle is only a later part's, and an earlier one may lie higher. In r²SCAN+rVV10 this path's own products lie 0.2 eV above the saddle. Its path's highest saddle is another motion's. In r²SCAN+rVV10 it is the leaving molecule's desorption (with any later settling of the surface), after the exchange, from the most strongly bound state that a separate search found, into which no path was calculated. Along the path alone it's 1.00 eV. Its own record lists a doubt.", "r²SCAN+rVV10": 1.24, "HSE06-D3(BJ)": 1.06, "rev-vdW-DF2": 0.94, "RPBE": 0.63, "ωB97M-V": 1.21}], "agreement": {"margin": 0.03, "all methods but RPBE": {"on_each_member's_sign": {"agree": 3, "disagree": 0}, "on_each_pair's_order": {"agree": 2, "disagree": 0, "too_close_to_tell": 1}}, "all methods": {"on_each_member's_sign": {"agree": 3, "disagree": 0}, "on_each_pair's_order": {"agree": 2, "disagree": 0, "too_close_to_tell": 1}}, "HSE06-D3(BJ) against r²SCAN+rVV10": {"on_each_member's_sign": {"agree": 3, "disagree": 0}, "on_each_pair's_order": {"agree": 2, "disagree": 0, "too_close_to_tell": 1}, "mean_difference": -0.177, "mean_absolute_difference_as_percent_of_the_mean_size": 13.3, "mean_absolute_difference_in_changes_between_members_as_percent_of_their_mean_size": 33.3}, "rev-vdW-DF2 against r²SCAN+rVV10": {"on_each_member's_sign": {"agree": 3, "disagree": 0}, "on_each_pair's_order": {"agree": 2, "disagree": 0, "too_close_to_tell": 1}, "mean_difference": -0.3, "mean_absolute_difference_as_percent_of_the_mean_size": 22.6, "mean_absolute_difference_in_changes_between_members_as_percent_of_their_mean_size": 0.0}, "ωB97M-V against r²SCAN+rVV10": {"on_each_member's_sign": {"agree": 3, "disagree": 0}, "on_each_pair's_order": {"agree": 2, "disagree": 0, "too_close_to_tell": 1}, "mean_difference": -0.0267, "mean_absolute_difference_as_percent_of_the_mean_size": 2.0, "mean_absolute_difference_in_changes_between_members_as_percent_of_their_mean_size": 18.5}, "RPBE against r²SCAN+rVV10": {"on_each_member's_sign": {"agree": 3, "disagree": 0}, "on_each_pair's_order": {"agree": 2, "disagree": 0, "too_close_to_tell": 1}, "mean_difference": -0.47, "mean_absolute_difference_as_percent_of_the_mean_size": 35.3, "mean_absolute_difference_in_changes_between_members_as_percent_of_their_mean_size": 155.6}}}, {"quantity": "the adsorption energy, in eV", "methods_and_checks": ["A model of a step in thermal atomic layer etching. Materials and reagents are varied systematically, so this pair needn't be a known or workable etch. A star marks what is bound to the surface. Each gas is the one written molecule, though some would condense or form dimers, as those of Al and Ga do strongly. Plane-wave PAW DFT on slabs in the DFT code, with no zero-point terms. A learned potential proposed the structures, r²SCAN+rVV10 converged them, and any other method is a single point on those. This sort missed our check against the temperatures at which chlorosilanes begin to exchange Cl for F on fluoride powders, which tests only an order. Over 14 cases, the path's highest point over the free reagent in r²SCAN+rVV10 put 16 of 22 like pairs (73%) in the measured order, where the mark was 75% and chance gives 50%. No other reagent or sort of surface was tested. Si(CH₃)₄, which doesn't react, lay above SiCl₄ on 5 of the 5 fluorides that have both values, where the mark was 5 of 6. No single step's measured barrier was found. RPBE has no dispersion term, so can put a state that dispersion binds, as it does a large adsorbed molecule, far too high. The methods' agreement is therefore also counted without it. A search with twice the effort and another seed led DFT to a highest saddle or a product over 0.1 eV lower in 8 of 28 repeated cases (by up to 1.19 eV), and to another sort of outcome in 3. On bare oxides alone, it found a lower one in 4 of 7. "], "members": [{"member": "Br", "note": "F* + BBr₃ → Br* + BFBr₂. The gas is bound as an adduct, by its B to the surface's F.", "r²SCAN+rVV10": -1.14, "HSE06-D3(BJ)": -1.09, "rev-vdW-DF2": -0.84, "RPBE": 0.24, "ωB97M-V": -1.14}, {"member": "CH₃", "note": "F* + B(CH₃)₃ → CH₃* + BF(CH₃)₂. Its own record lists a doubt.", "r²SCAN+rVV10": -0.74, "HSE06-D3(BJ)": -0.63, "rev-vdW-DF2": -0.55, "RPBE": 0.25, "ωB97M-V": -0.71}, {"member": "Cl", "note": "F* + BCl₃ → Cl* + BFCl₂. The gas is bound as an adduct, by its B to the surface's F. Its own record lists a doubt.", "r²SCAN+rVV10": -1.08, "HSE06-D3(BJ)": -0.98, "rev-vdW-DF2": -0.8, "RPBE": 0.17, "ωB97M-V": -1.07}], "agreement": {"margin": 0.03, "all methods but RPBE": {"on_each_member's_sign": {"agree": 3, "disagree": 0}, "on_each_pair's_order": {"agree": 3, "disagree": 0}}, "all methods": {"on_each_member's_sign": {"agree": 0, "disagree": 3}, "on_each_pair's_order": {"agree": 1, "disagree": 1, "too_close_to_tell": 1}}, "HSE06-D3(BJ) against r²SCAN+rVV10": {"on_each_member's_sign": {"agree": 3, "disagree": 0}, "on_each_pair's_order": {"agree": 3, "disagree": 0}, "mean_difference": 0.0867, "mean_absolute_difference_as_percent_of_the_mean_size": 8.8, "mean_absolute_difference_in_changes_between_members_as_percent_of_their_mean_size": 15.0}, "rev-vdW-DF2 against r²SCAN+rVV10": {"on_each_member's_sign": {"agree": 3, "disagree": 0}, "on_each_pair's_order": {"agree": 3, "disagree": 0}, "mean_difference": 0.257, "mean_absolute_difference_as_percent_of_the_mean_size": 26.0, "mean_absolute_difference_in_changes_between_members_as_percent_of_their_mean_size": 27.5}, "ωB97M-V against r²SCAN+rVV10": {"on_each_member's_sign": {"agree": 3, "disagree": 0}, "on_each_pair's_order": {"agree": 3, "disagree": 0}, "mean_difference": 0.0133, "mean_absolute_difference_as_percent_of_the_mean_size": 1.4, "mean_absolute_difference_in_changes_between_members_as_percent_of_their_mean_size": 7.5}, "RPBE against r²SCAN+rVV10": {"on_each_member's_sign": {"agree": 0, "disagree": 3}, "on_each_pair's_order": {"agree": 1, "disagree": 1, "too_close_to_tell": 1}, "mean_difference": 1.21, "mean_absolute_difference_as_percent_of_the_mean_size": 122.3, "mean_absolute_difference_in_changes_between_members_as_percent_of_their_mean_size": 97.5}}}, {"quantity": "the reaction energy, in eV", "methods_and_checks": ["A model of a step in thermal atomic layer etching. Materials and reagents are varied systematically, so this pair needn't be a known or workable etch. A star marks what is bound to the surface. Each gas is the one written molecule, though some would condense or form dimers, as those of Al and Ga do strongly. Plane-wave PAW DFT on slabs in the DFT code, with no zero-point terms. A learned potential proposed the structures, r²SCAN+rVV10 converged them, and any other method is a single point on those. This sort missed our check against the temperatures at which chlorosilanes begin to exchange Cl for F on fluoride powders, which tests only an order. Over 14 cases, the path's highest point over the free reagent in r²SCAN+rVV10 put 16 of 22 like pairs (73%) in the measured order, where the mark was 75% and chance gives 50%. No other reagent or sort of surface was tested. Si(CH₃)₄, which doesn't react, lay above SiCl₄ on 5 of the 5 fluorides that have both values, where the mark was 5 of 6. No single step's measured barrier was found. RPBE has no dispersion term, so can put a state that dispersion binds, as it does a large adsorbed molecule, far too high. The methods' agreement is therefore also counted without it. A search with twice the effort and another seed led DFT to a highest saddle or a product over 0.1 eV lower in 8 of 28 repeated cases (by up to 1.19 eV), and to another sort of outcome in 3. On bare oxides alone, it found a lower one in 4 of 7. "], "members": [{"member": "Br", "note": "F* + BBr₃ → Br* + BFBr₂.", "r²SCAN+rVV10": -0.31, "HSE06-D3(BJ)": -0.37, "rev-vdW-DF2": -0.26, "RPBE": -0.14, "ωB97M-V": -0.38}, {"member": "CH₃", "note": "F* + B(CH₃)₃ → CH₃* + BF(CH₃)₂. Its own record lists a doubt.", "r²SCAN+rVV10": 0.52, "HSE06-D3(BJ)": 0.45, "rev-vdW-DF2": 0.43, "RPBE": 0.49, "ωB97M-V": 0.46}, {"member": "Cl", "note": "F* + BCl₃ → Cl* + BFCl₂. Its own record lists a doubt.", "r²SCAN+rVV10": -0.25, "HSE06-D3(BJ)": -0.29, "rev-vdW-DF2": -0.21, "RPBE": -0.12, "ωB97M-V": -0.3}], "agreement": {"margin": 0.03, "all methods but RPBE": {"on_each_member's_sign": {"agree": 3, "disagree": 0}, "on_each_pair's_order": {"agree": 3, "disagree": 0}}, "all methods": {"on_each_member's_sign": {"agree": 3, "disagree": 0}, "on_each_pair's_order": {"agree": 2, "disagree": 0, "too_close_to_tell": 1}}, "HSE06-D3(BJ) against r²SCAN+rVV10": {"on_each_member's_sign": {"agree": 3, "disagree": 0}, "on_each_pair's_order": {"agree": 3, "disagree": 0}, "mean_difference": -0.0567, "mean_absolute_difference_as_percent_of_the_mean_size": 15.7, "mean_absolute_difference_in_changes_between_members_as_percent_of_their_mean_size": 3.6}, "rev-vdW-DF2 against r²SCAN+rVV10": {"on_each_member's_sign": {"agree": 3, "disagree": 0}, "on_each_pair's_order": {"agree": 3, "disagree": 0}, "mean_difference": 0.0, "mean_absolute_difference_as_percent_of_the_mean_size": 16.7, "mean_absolute_difference_in_changes_between_members_as_percent_of_their_mean_size": 16.9}, "ωB97M-V against r²SCAN+rVV10": {"on_each_member's_sign": {"agree": 3, "disagree": 0}, "on_each_pair's_order": {"agree": 3, "disagree": 0}, "mean_difference": -0.06, "mean_absolute_difference_as_percent_of_the_mean_size": 16.7, "mean_absolute_difference_in_changes_between_members_as_percent_of_their_mean_size": 2.4}, "RPBE against r²SCAN+rVV10": {"on_each_member's_sign": {"agree": 3, "disagree": 0}, "on_each_pair's_order": {"agree": 2, "disagree": 0, "too_close_to_tell": 1}, "mean_difference": 0.09, "mean_absolute_difference_as_percent_of_the_mean_size": 30.6, "mean_absolute_difference_in_changes_between_members_as_percent_of_their_mean_size": 24.1}}}]}